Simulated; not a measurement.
{"formula": "C13H7Cl3O3", "space_group": "P-1", "property": "band gap under pressure", "method": {"name": "r²SCAN+rVV10, from cells of slightly less and more volume with the shape and atoms relaxed, at 0 K", "program": "dft", "known_error": "In our tests of r²SCAN on nine mostly stiff crystals without moments, the gap's dE/d ln V was on average 1.0 eV from the measured one and its dE/dP 7 meV per GPa, though a soft crystal's error per GPa can be many times that."}, "notes": ["Its molecules, chains or layers are only weakly bound to one another, so the modulus, and any slope per GPa, is rough.", "The remaining notes are on the crystal's structure and ground state.", "In a crystal of molecules, the gap in r²SCAN+rVV10 was typically 35 to 45% narrower than by G₀W₀ in our tests."], "structure": {"cell": {"a": 5.792, "b": 9.211, "c": 11.893, "alpha": 108.19, "beta": 99.18, "gamma": 93.31}, "sites": [["C", "2i", 0.0559, 0.4911, 0.3075], ["C", "2i", 0.076, 0.7073, 0.4896], ["C", "2i", 0.0891, 0.9216, 0.6717], ["C", "2i", 0.134, 0.0462, 0.3762], ["C", "2i", 0.1496, 0.2592, 0.5592], ["C", "2i", 0.1634, 0.471, 0.7401], ["C", "2i", 0.1579, 0.3615, 0.2333], ["C", "2i", 0.1735, 0.5807, 0.4208], ["C", "2i", 0.1923, 0.8012, 0.6061], ["C", "2i", 0.2245, 0.7048, 0.8935], ["C", "2i", 0.2506, 0.1344, 0.4888], ["C", "2i", 0.2659, 0.3502, 0.6756], ["C", "2i", 0.3211, 0.771, 0.0301], ["H", "2i", 0.1781, 0.9933, 0.7609], ["H", "2i", 0.2125, 0.9505, 0.3228], ["H", "2i", 0.3175, 0.7703, 0.8481], ["H", "2i", 0.3429, 0.5525, 0.4566], ["H", "2i", 0.3633, 0.7753, 0.6422], ["H", "2i", 0.4221, 0.1106, 0.526], ["H", "2i", 0.4349, 0.3252, 0.7145], ["O", "2i", 0.0186, 0.2772, 0.1253], ["O", "2i", 0.2681, 0.5516, 0.8563], ["O", "2i", 0.3532, 0.3268, 0.2567], ["Cl", "2i", 0.1707, 0.6694, 0.1078], ["Cl", "2i", 0.2783, 0.9677, 0.0824], ["Cl", "2i", 0.3767, 0.252, 0.9462]], "relaxed_in": "r²SCAN+rVV10", "starting_structure": "a measured one from the Crystallography Open Database"}, "values": {"gap_slope_with_pressure_meV_per_GPa": -177, "gap_slope_with_log_volume_eV": 2.18, "least_direct_gap_slope_with_log_volume_eV": 2.18, "hydrostatic_bulk_modulus_GPa": 12.3}, "ground_state": {"method": "r²SCAN+rVV10", "program": "dft", "energy_above_hull_meV_per_atom": 272, "band_gap_eV": 2.45, "magnetic_order": "none"}, "notes_on_the_results": {"notes": ["With 2% less and more volume (steps of 0.02 in ln V), and the shape and atoms relaxed, the pressure changes by +0.27 and −0.22 GPa, which is a bulk modulus of 12.3 GPa. Each 1% of volume changes a by 0.30%, b by 0.35% and c by 0.50%, and the angles too.", "The r²SCAN+rVV10 gap changes by −43 meV when squeezed and by +44 meV when stretched, so dE/d ln V is 2.18 eV and dE/dP is −177.2 meV per GPa.", "The gap stays direct, so the least direct gap has nearly the same slope."]}, "run_times": {"this_property": ["r²SCAN+rVV10 relaxation in a fixed cell, 11 runs (52 atoms, 72 k-points): from 27 s (1 step) to 4.0 min (8 steps) on 16 vCPUs (Intel Xeon), summing to 24 min.", "r²SCAN+rVV10 single point with band energies, 3 runs (52 atoms, 16 k-points): from 25 s to 27 s (both of those: bands at 36 k-points) on 16 vCPUs (Intel Xeon), summing to 79 s.", "Together these used 6.8 vCPU-hours."]}}